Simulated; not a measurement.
{"formula": "NpIr2Si2", "space_group": "P4/nmm", "property": "altermagnetism and spin splitting", "method": {"name": "r²SCAN", "program": "dft", "known_error": "Its classing of a given order agreed with a second analysis for all 137 antiferromagnets in our tests, so it is as sure as the calculated order and structure."}, "notes": ["These values belong to the calculated collinear order, which may well not be the real one, and another order would have others.", "In the calculated order, spins are opposed in half of the Np–Np pairs at 4.14 Å and in half at 5.62 Å. The real crystal's pattern can be another.", "The values leave out spin–orbit coupling.", "The remaining notes are on the crystal's structure and ground state.", "A real form can lie above another if it is made at high pressure or temperature. DFT can also misrank two forms, as r²SCAN puts rutile above anatase, and hcp Co above bcc.", "A partly filled 5f shell has several states in r²SCAN, and a calculation can end in one that is up to 0.1 eV per atom above the lowest, with another gap and another ranking of the magnetic orders. In our tests, r²SCAN's volumes for metals with moments on uranium, plutonium or americium ran from 6% too small to 15% too large.", "The moments on neptunium are the spins alone, without the orbital moment, which opposes the spin and is usually as large or larger. The real moments on neptunium, and their order, may be quite different, and in many such metals they vanish.", "DFT can miss strong correlation in the 5f bands of neptunium, so the real states at the Fermi level may be quite different.", "r²SCAN can give a metal moments that are too large, or that the real one lacks, and can choose the wrong order."], "caution": "The crystal's structure or ground state is in some doubt; see the notes after the results.", "structure": {"origin_choice": 2, "cell": {"a": 4.143, "c": 9.844}, "sites": [["Np", "2c", 0.25, 0.25, 0.2563], ["Ir", "2a", 0.75, 0.25, 0], ["Ir", "2c", 0.25, 0.25, 0.6277], ["Si", "2b", 0.75, 0.25, 0.5], ["Si", "2c", 0.25, 0.25, 0.8699]], "relaxed_in": "r²SCAN", "starting_structure": "a calculated one from the Materials Project"}, "values": {"is_altermagnet": false, "largest_spin_moment_within_a_sphere_μB": 3.58}, "ground_state": {"method": "r²SCAN", "program": "dft", "energy_above_hull_meV_per_atom": 10, "magnetic_order": "antiferromagnetic"}, "notes_on_the_results": {"notes": ["It isn't an altermagnet, since a translation takes one spin's atoms to the other's, which makes the two spins' bands the same at every k-point. None of the orders that were searched is one.", "The remaining notes are on the crystal's structure and ground state.", "The crystal lies 10 meV per atom above another structure of this formula, one built by analogy with a form of UIr₂Si₂, in space group I4/mmm.", "In its magnetic order, a distortion strains the crystal by up to 1.1% and shifts atoms by up to 0.02 Å, which is averaged out in the structure that is given."]}}